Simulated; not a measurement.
{"formula": "Ca3AlN3", "space_group": "P2_1/c", "property": "point defect", "of": {"defect": "N vacancy", "site": ["N", "4e", 0.3397, 0.0685, 0.6762]}, "method": {"name": "DD-RSH-CAM supercell at one k-point, with the atoms held where r²SCAN left them after a search in PBEsol, and corrected for its size", "program": "VASP 6.6.1, with our DFT code for the band gap and the permittivities, and pydefect 0.10.1 for the correction", "known_error": "Seven anion vacancies' levels were 0.2 eV from measured ones on average."}, "notes": ["Each charge's spin was chosen at a k-point that splits degenerate levels, and in PBEsol unless another came close there, so a higher one may be the true one.", "The remaining notes are on the crystal's structure and ground state.", "The gap in r²SCAN is typically 20 to 30% too narrow, by our tests."], "caution": "Some of these results are doubtful; see the notes after them.", "structure": {"cell": {"a": 6.854, "b": 6.099, "c": 9.761, "beta": 93.83}, "sites": [["Ca", "4e", 0.076, 0.1419, 0.1495], ["Ca", "4e", 0.3529, 0.7175, 0.8047], ["Ca", "4e", 0.3729, 0.2069, 0.9238], ["Al", "4e", 0.1601, 0.5904, 0.0601], ["N", "4e", 0.1033, 0.0389, 0.3823], ["N", "4e", 0.2585, 0.6242, 0.5288], ["N", "4e", 0.3397, 0.0685, 0.6762]], "relaxed_in": "r²SCAN", "starting_structure": "a calculated one from the Materials Project"}, "values": {"host_band_gap_eV": 4.04, "stable_charges": [3, 2, 1, 0, -1], "transition_levels": [{"charges": "+3/+2", "above_valence_band_eV": 0.71, "below_conduction_band_eV": 3.33}, {"charges": "+2/+1", "above_valence_band_eV": 1.53, "below_conduction_band_eV": 2.5}, {"charges": "+1/0", "above_valence_band_eV": 3.63, "below_conduction_band_eV": 0.41}, {"charges": "0/-1", "above_valence_band_eV": 3.83, "below_conduction_band_eV": 0.21}]}, "ground_state": {"method": "r²SCAN", "program": "our DFT code", "energy_above_hull_meV_per_atom": 0, "magnetic_order": "none"}, "notes_on_the_results": {"notes": ["Charges from +3 to −3 were calculated, in a supercell of 112 atoms whose images lie 12.2 Å apart. There, at one mean-value k-point, away from Γ, VASP relaxed 20 defect structures with PBEsol, and then, with r²SCAN, the best at each charge that the defect held. A relaxation stops, often at its first step in the second functional, once it is predicted to gain under 4 meV more in the first or 8 meV in the second, and that gain is counted. One that runs out of steps may have up to 50 meV left. The size correction (after Kumagai and Oba) uses a static permittivity of 15 to 22 by axis. Of three sites it is on the one that is lowest at a charge of +3, by 0.05 and 0.19 eV in PBEsol. Its other charges were started only there, and on another site its levels may differ.", "VASP then ran DD-RSH-CAM on six of the defect's structures and on the perfect cell, with the atoms held. Those are the states that were stable in r²SCAN or might become so, and the hybrid hasn't tested any other charge. The valence-band top is the perfect cell's highest level, moved by r²SCAN's step from its k-point to the true top, and the gap of 4.0 eV is DD-RSH-CAM's by our DFT code. DD-RSH-CAM's share of exact exchange falls from 100% at short range to 19% at long range, which is the inverse of the crystal's electronic permittivity, and is half way between at 0.4 Å.", "As the Fermi level rises through the gap, the defect's charge goes from +3 to +2, then +1, then 0, then −1. (+3/+2) lies 0.71 eV above the valence-band top and 3.33 eV below the conduction-band bottom. (+2/+1) lies 1.53 eV above the valence-band top and 2.50 eV below the conduction-band bottom. (+1/0) lies 3.63 eV above the valence-band top and 0.41 eV below the conduction-band bottom. (0/−1) lies 3.83 eV above the valence-band top and 0.21 eV below the conduction-band bottom.", "Counting from the valence-band top, the study from r²SCAN's energies, in HSE06's gap of 3.6 eV, has (+3/+2) at 0.46 eV; (+2/+1) at 1.30 eV; (+1/0) at 3.16 eV; (0/−1) at 3.38 eV. That puts (+3/+2) 3.18 eV, (+2/+1) 2.34 eV, (+1/0) 0.48 eV and (0/−1) 0.26 eV below HSE06's conduction-band bottom.", "At a charge of +3, its nearest Al (at first 1.88 Å away) moves about 0.25 Å outwards, and its nearest Ca (at first 2.29 Å away) moves about 0.05 Å outwards. At a charge of +2, with one unpaired electron and 55% of the atoms' spin on three N and one Ca, its nearest Al (at first 1.88 Å away) moves about 0.1 Å outwards, and its nearest Ca (at first 2.29 Å away) moves by under 0.05 Å on average. At a charge of +1, its nearest Al (at first 1.88 Å away) moves by under 0.05 Å on average, and its nearest Ca (at first 2.29 Å away) moves by under 0.05 Å on average. At a charge of 0, with one unpaired electron and 50% of the atoms' spin on four Ca, its nearest Al (at first 1.88 Å away) moves about 0.05 Å inwards, and its nearest Ca (at first 2.29 Å away) moves about 0.15 Å inwards. At a charge of −1, with two unpaired electrons and 50% of the atoms' spin on four Ca, its nearest Al (at first 1.88 Å away) moves about 0.1 Å inwards, and its nearest Ca (at first 2.29 Å away) moves about 0.2 Å inwards.", "The charge 0 is stable by only 0.10 eV, which is within this method's error, so it may not be stable at all."]}, "run_times": {"this_property": ["Our DFT code, r²SCAN DFPT permittivity and Born charges with their ground state (28 atoms, 24 k-points, further k-points of its own for the field's response): 89 s on 4 vCPUs (Intel Xeon Platinum 8488C).", "Our DFT code, RPA@r²SCAN dielectric matrix at one q-point with its ground state (28 atoms, 2 k-points, 1,698 empty bands, 150 eV screening cutoff): 44 s on 16 vCPUs (AMD EPYC).", "Our DFT code, DD-RSH-CAM single point (28 atoms, 18 k-points): 84 s on 16 vCPUs (AMD EPYC).", "Our DFT code, DD-RSH-CAM's screened stand-in single point with band energies (28 atoms, 18 k-points, bands at 6 k-points): 3.4 min on 16 vCPUs (AMD EPYC).", "Our DFT code, r²SCAN single point (28 atoms, 24 k-points): 16 s on 4 vCPUs (AMD EPYC).", "Our DFT code, HSE06 single point with band energies (28 atoms, 18 k-points, bands at 6 k-points): 2.1 min on 16 vCPUs (AMD EPYC).", "Our DFT code, r²SCAN single point with band energies (28 atoms, 48 k-points, bands at 4 k-points): 11 s on 16 vCPUs (AMD EPYC).", "Our DFT code, r²SCAN DFPT Γ-point phonons, permittivity and Born charges with their ground state (28 atoms, 24 k-points, further k-points of its own for the field's response): 81 s on 16 vCPUs (AMD EPYC).", "pydefect, finite-size charge corrections, 29 runs: 2 to 3 s each on 4 vCPUs, summing to 67 s.", "Its runs, timed or not, include those on the perfect crystal, and the semilocal search for the defect's structures."]}}